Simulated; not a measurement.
{"formula": "Na3SiSe4", "space_group": "P2_1/c", "property": "point defect", "of": {"defect": "Br on Se's site", "site": ["Se", "4e", 0.1403, 0.6808, 0.5753]}, "method": {"name": "r²SCAN+rVV10 supercell at one k-point, searched from several starting structures in PBEsol, corrected for its size, and set against HSE06's band edges", "program": "VASP 6.6.1, with our DFT code for the band edges and the permittivity, and pydefect 0.10.1 for the correction"}, "notes": ["Br₂ is taken as no richer than at 1000 K and 1 bar, and all else is at 0 K.", "The remaining notes are on the crystal's structure and ground state.", "The gap in r²SCAN+rVV10 is typically 20 to 30% too narrow, by our tests."], "caution": "Some of these results are doubtful; see the notes after them.", "structure": {"cell": {"a": 7.256, "b": 16.859, "c": 13.624, "beta": 98.96}, "sites": [["Na", "4e", 0.0137, 0.202, 0.2848], ["Na", "4e", 0.0537, 0.5505, 0.7185], ["Na", "4e", 0.2468, 0.0659, 0.5004], ["Na", "4e", 0.2972, 0.6703, 0.9913], ["Na", "4e", 0.4278, 0.6118, 0.4788], ["Na", "4e", 0.4272, 0.1727, 0.7675], ["Si", "4e", 0.1128, 0.2243, 0.0277], ["Si", "4e", 0.3923, 0.5265, 0.231], ["Se", "4e", 0.058, 0.1812, 0.6365], ["Se", "4e", 0.1403, 0.6808, 0.5753], ["Se", "4e", 0.139, 0.5662, 0.1266], ["Se", "4e", 0.1975, 0.1077, 0.1177], ["Se", "4e", 0.3233, 0.0323, 0.8674], ["Se", "4e", 0.3362, 0.2341, 0.4431], ["Se", "4e", 0.4072, 0.5431, 0.8469], ["Se", "4e", 0.4791, 0.1512, 0.2202]], "relaxed_in": "r²SCAN+rVV10", "starting_structure": "a calculated one from the Materials Project"}, "values": {"host_band_gap_eV": 2.73, "stable_charges": [1], "further_charges_may_be_stable": true, "transition_levels": [], "formation_energy_with_fermi_level_at_valence_band_top_eV": {"+1": 0.11}, "formation_energy_with_fermi_level_in_mid_gap_eV": null, "growth_for_these_energies": {"favours_the_defect": "most", "chemical_potentials_from_elements_at_0_K_eV": {"Br": -1.51, "Se": 0.0}, "in_equilibrium_with": ["elemental Se", "solid Na₄SiSe₄ (structure by analogy)", "solid Na₂SiSe₃ (structure by analogy)", "solid NaBr from the Materials Project"]}}, "ground_state": {"method": "r²SCAN+rVV10", "program": "our DFT code", "energy_above_hull_meV_per_atom": 1, "magnetic_order": "none"}, "notes_on_the_results": {"notes": ["Charges from +1 to −1 were calculated, in a supercell of 128 atoms whose images lie 14.4 Å apart. There, at one mean-value k-point, away from Γ, VASP relaxed 13 defect structures with PBEsol, and then, with r²SCAN+rVV10, the best at each charge that the defect held. A relaxation stops, often at its first step in the second functional, once it is predicted to gain under 4 meV more in the first or 8 meV in the second, and that gain is counted. One that runs out of steps may have up to 50 meV left. The size correction (after Kumagai and Oba) uses a static permittivity of 8.1 to 8.5 by axis. Of three sites it is on the one that is lowest at a charge of +1, by 0.01 and 0.62 eV in PBEsol. Its other charges were started only there, and on another site its levels may differ. Of the eight sites that Se has, only three were calculated.", "Aligned by the mean electrostatic potential, HSE06's valence-band top lies 0.35 eV below r²SCAN+rVV10's, and its conduction-band bottom 0.35 eV above r²SCAN+rVV10's, whose gap is 2.04 eV with the supercell's settings. Unless it is said below, a deep level stays put while those edges move, so its depth changes by that edge's shift.", "At a charge of +1, it has 1 Si at 2.38 Å, where Se had 1 Si at 2.25 Å. At a charge of −1, it has 1 Si at 2.57 Å and 3 Na at 2.97 Å, where Se had 1 Si at 2.25 Å and 3 Na at 2.88 to 3.07 Å, and lies 0.7 Å off the site, and one Na atom has moved 1.3 Å off its site.", "The following capture's numbers are only for information, and aren't settled, since the energy of one of its two charges isn't. At a charge of +1 the defect can capture an electron from the conduction-band bottom, which frees 1.44 eV. Its luminescence isn't settled, since with the atoms held the charge of 0 didn't stay on the defect, so these numbers are only for information. The atoms then move, by 7.0 amu^½ Å in mass-weighted distance, and give 1.08 eV to phonons, so the emission peaks at 0.37 eV. Of that relaxation, 0.11 eV is the correction for the cell's size, mostly for the ions' polarisation beyond it. The motion and its forces are only those within the cell. By the forces that set off that motion, the phonons' mean energy is 13 meV, and so the Huang–Rhys factor is 80. That makes the band 0.28 eV wide at half its height in the cold, and 0.56 eV at 300 K. The two states' parabolas cross 0.03 eV up, which is the classical barrier to capture without light. Any error in HSE06's gap passes into these energies. This capture is at the level (+1/0), 1.29 eV above the valence-band top and 1.44 eV below the conduction-band bottom. That isn't among the levels above, since the state at a charge of 0 misses being stable by 0.11 eV where it comes nearest. In that state, with one unpaired electron and 84% of the atoms' spin on two Se, it has 1 Si at 2.45 Å and 1 Na at 2.98 Å, where Se had 1 Si at 2.25 Å and 1 Na at 2.88 Å.", "At a charge of −1, but for the move of the conduction-band bottom to HSE06's, electrons are bound hardly more deeply than in the perfect crystal, if at all, and may lie on the host. So that charge isn't counted. Whether a charge more negative than +1 is stable isn't known, since that turns on an energy that this method can't give.", "These numbers aren't settled, and are only for information. With the Fermi level at the valence-band top, the formation energy came out at 1.40 eV at a charge of 0 and 2.47 eV at −1. Counted from the valence-band top, the runs put the level (+1/−1) at 1.18 eV. In mid-gap the formation energy came out at 1.11 eV.", "Only the nearest neighbours are listed, so longer bonds may be left out. HSE06 often makes so wide a gap too narrow, by a few tenths of an eV or, in the widest, by over 2 eV, so levels may lie further from one edge or both than is given, and one just inside the true gap may be missed. The edges' error also passes into the formation energies of charged states, and of those with a shallow or localised carrier."], "on_the_method": {"known_error": "Twenty donors' levels were 0.15 eV from measured ones on average, but the seven deeper than 0.1 eV were 0.4 off and the worst 1.4; formation energies were 0.5 eV off for Schottky and Frenkel pairs, nearly all in halides, and a like calculation of neutral oxygen vacancies was 0.8 eV off."}}, "run_times": {"this_property": ["Our DFT code, r²SCAN single point, 2 runs (64 atoms): 12 s (8 k-points) and 80 s (36 k-points) on 16 vCPUs.", "Our DFT code, r²SCAN single point with band energies, 3 runs (64 atoms): from 56 s (16 k-points, bands at 4 k-points) to 1.8 min (8 k-points, bands at 34 k-points) on 16 vCPUs (Intel Xeon), summing to 4.2 min.", "Our DFT code, HSE06 single point with band energies (64 atoms, 3 k-points, bands at 2 k-points): 11 min on 32 vCPUs (Intel Xeon).", "Our DFT code, r²SCAN DFPT Γ-point phonons, permittivity and Born charges with their ground state (64 atoms, 12 k-points, further k-points of its own for the field's response): 11 min on 16 vCPUs (AMD EPYC).", "pydefect, finite-size charge corrections, 13 runs: 2 to 3 s each on 4 vCPUs, summing to 29 s.", "Its runs, timed or not, include those on the perfect crystal, and any on an element, but not those behind its hull of competing phases."]}}